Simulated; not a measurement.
{"material": "amorphous Nb₀.₆Ta₀.₄O₂.₅ on Ge", "family": "amorphous insulators on silicon, germanium and other cubic channels", "design": {"channel": "Ge", "host": "Nb", "guest": "Ta", "share": 0.4, "nitrogen": 0}, "what": "one cell of amorphous Nb₀.₆Ta₀.₄O₂.₅", "formula": "Nb17Ta11O70", "method": "Quenched from the melt with the learned potential PET-MAD, which also gave the vibrations, and relaxed with its cell in r²SCAN (our DFT code). The gap with vibrations is from one snapshot, so its difference from the gap at rest is noisy. A gap is at Γ. It passes over one filled level for every 20 anions, and up to as many empty ones that are spread over fewer than ten atoms. The number of empty levels that are passed over is 0 in r²SCAN, 0 in HSE06, and in dielectric-dependent PBE0 0 at rest and 1 in the snapshot. So those four gaps may not all end on the same level. With no empty level passed over in each, and the same filled ones, the gaps would be 3.63, 4.68, 5.46 and 5.01 eV. Our DFT code is version 0.2.0, and VASP is version 6.6.1, in our patched build r10. PET-MAD gives forces in two ways, as the gradient of its energy and by a quicker direct prediction, which needn't agree with it. This cell was quenched with the gradient, and the glasses in the method's own check against measurements with the direct forces. The optical permittivity is from r²SCAN in VASP.", "check_against_measurements": {"summary": "This method failed its check, against internal photoemission from one group on 12 channels and photoemission from seven groups on silicon. Between channels, a change in the insulator's conduction edge over the channel's valence edge was 0.68 eV off (root mean square), where 0.5 was allowed and predicting no change gives 0.70. A change of insulator was 0.69 eV off for electrons, against 0.64, and 0.87 for holes, against 0.92. Without silica, both were about twice as far off as predicting no change. Against internal photoemission, the conduction edges of insulators other than silica lay 0.5 eV too low on silicon, on average, and 0.5 eV too high on germanium. Barriers for holes were 0.7 eV too high on average, and Al₂O₃'s and HfO₂'s on silicon 0.9 to 2.3 eV too high. Nine of the alloy channels weren't compared, SiGe among them. The channel's gap, which the barrier for electrons subtracts, is unchecked, as are the density, the permittivity and the bonds.", "properties": {}}, "caveats": ["By our own rule, a cell is partly crystallised if its cations' strongest Bragg peak is over half a perfect crystal's. Glassy ones have 0.15 to 0.4 of it, and some lie between.", "The hybrid's gaps of these glasses can miss those of real films by about 2 eV either way. Silica's is 9.9 eV against a measured 8.9 (Afanas'ev and Stesmans, 2000)."], "quench_ps": 13.8, "partly_crystallised": false, "density_g_cm3": 4.841, "optical_permittivity_zz": 3.966, "gap_ev": {"r2scan": 3.635, "hse06": 4.679, "dielectric_dependent_pbe0": 5.462, "dielectric_dependent_pbe0_with_vibrations": 5.206}, "cations": {"Nb": {"anions_around": 5.529, "median_bond_angstrom": 1.957}, "Ta": {"anions_around": 5.182, "median_bond_angstrom": 1.922}}, "largest_force_left_ev_angstrom": 0.021, "structure_from_learned_potential": {"lattice_angstrom": [[11.768, 0.0, 0.0], [0.0, 11.768, 0.0], [0.0, 0.0, 11.768]], "sites_fractional": [["O", 0.367, 0.0566, 0.1125], ["Nb", 0.2972, 0.9674, 0.5963], ["Nb", 0.3565, 0.1538, 0.2311], ["O", 0.9608, 0.6129, 0.0068], ["Nb", 0.4949, 0.6349, 0.8844], ["Nb", 0.0848, 0.6378, 0.9129], ["O", 0.1706, 0.6598, 0.7597], ["O", 0.4509, 0.7103, 0.2472], ["O", 0.6452, 0.6195, 0.8395], ["O", 0.9939, 0.7229, 0.4255], ["O", 0.4396, 0.7366, 0.5439], ["O", 0.7205, 0.2769, 0.294], ["O", 0.7127, 0.7355, 0.3689], ["O", 0.9983, 0.996, 0.8791], ["O", 0.2655, 0.2644, 0.5841], ["Ta", 0.8267, 0.6716, 0.0925], ["O", 0.06, 0.2132, 0.4775], ["O", 0.2981, 0.58, 0.5619], ["O", 0.2098, 0.1388, 0.2982], ["Nb", 0.8861, 0.8678, 0.8524], ["O", 0.8262, 0.6247, 0.5532], ["Ta", 0.6697, 0.0915, 0.938], ["O", 0.3908, 0.2974, 0.1739], ["O", 0.5694, 0.2132, 0.5042], ["O", 0.9245, 0.1314, 0.0668], ["O", 0.4091, 0.6422, 0.7524], ["O", 0.5312, 0.9032, 0.1448], ["O", 0.4773, 0.1107, 0.3198], ["O", 0.3755, 0.2377, 0.8964], ["Ta", 0.1281, 0.1847, 0.6321], ["O", 0.3197, 0.8183, 0.0945], ["Ta", 0.0094, 0.1393, 0.9391], ["O", 0.6112, 0.2536, 0.9415], ["Nb", 0.2816, 0.7034, 0.6592], ["O", 0.5688, 0.9019, 0.3795], ["O", 0.6452, 0.3443, 0.7281], ["O", 0.6948, 0.0418, 0.5522], ["Ta", 0.4191, 0.2857, 0.555], ["Nb", 0.0702, 0.0939, 0.3771], ["O", 0.7835, 0.9851, 0.911], ["O", 0.8969, 0.6918, 0.2305], ["Ta", 0.1324, 0.7875, 0.3862], ["Nb", 0.8652, 0.0453, 0.5943], ["O", 0.3224, 0.5165, 0.2229], ["Ta", 0.7531, 0.6079, 0.702], ["O", 0.7242, 0.0662, 0.3165], ["O", 0.6738, 0.1169, 0.7725], ["Nb", 0.84, 0.6568, 0.3948], ["O", 0.7648, 0.5242, 0.0923], ["O", 0.9181, 0.2621, 0.869], ["Ta", 0.7424, 0.4198, 0.2187], ["O", 0.1291, 0.2107, 0.8091], ["O", 0.4262, 0.6115, 0.0353], ["O", 0.2174, 0.8124, 0.5242], ["O", 0.9944, 0.1022, 0.6724], ["O", 0.0627, 0.4801, 0.8539], ["Ta", 0.9667, 0.3831, 0.7775], ["Nb", 0.664, 0.2088, 0.6444], ["O", 0.8158, 0.2129, 0.605], ["O", 0.7072, 0.1158, 0.0952], ["O", 0.4223, 0.0221, 0.5339], ["O", 0.8301, 0.7914, 0.9835], ["O", 0.8077, 0.5065, 0.3374], ["O", 0.3962, 0.3221, 0.3937], ["Nb", 0.5167, 0.3171, 0.8352], ["O", 0.4745, 0.22, 0.6993], ["Ta", 0.4214, 0.917, 0.0169], ["Nb", 0.3162, 0.6632, 0.1407], ["O", 0.1968, 0.6381, 0.0234], ["Nb", 0.8129, 0.1732, 0.2009], ["Nb", 0.2646, 0.1314, 0.8783], ["Nb", 0.5784, 0.7962, 0.2501], ["O", 0.6164, 0.5925, 0.6157], ["O", 0.1592, 0.1408, 0.0035], ["O", 0.4795, 0.4607, 0.8769], ["O", 0.1676, 0.045, 0.5258], ["Nb", 0.4715, 0.5883, 0.5405], ["O", 0.6805, 0.7285, 0.1475], ["O", 0.1097, 0.9293, 0.3304], ["Ta", 0.438, 0.4248, 0.2751], ["O", 0.5813, 0.4366, 0.203], ["O", 0.2553, 0.0815, 0.7126], ["O", 0.4495, 0.4264, 0.6071], ["O", 0.313, 0.9834, 0.9109], ["Nb", 0.6054, 0.0513, 0.4122], ["O", 0.2067, 0.7086, 0.2736], ["O", 0.8242, 0.7312, 0.7644], ["O", 0.3243, 0.8576, 0.7081], ["O", 0.4805, 0.7932, 0.9254], ["O", 0.4932, 0.5309, 0.3935], ["O", 0.0444, 0.3359, 0.6528], ["O", 0.8573, 0.9266, 0.6971], ["O", 0.9514, 0.1333, 0.2808], ["O", 0.843, 0.4787, 0.742], ["O", 0.5375, 0.0155, 0.9441], ["O", 0.9409, 0.0043, 0.4675], ["O", 0.8461, 0.3229, 0.1394], ["O", 0.0267, 0.7813, 0.8742]]}, "structure_after_r2scan": {"lattice_angstrom": [[11.62, 0.018, -0.025], [0.018, 12.152, -0.16], [-0.025, -0.16, 11.394]], "sites_fractional": [["O", 0.3625, 0.0724, 0.082], ["Nb", 0.3073, 0.9709, 0.6019], ["Nb", 0.3503, 0.1556, 0.2189], ["O", 0.9486, 0.61, 0.9835], ["Nb", 0.5021, 0.6251, 0.8845], ["Nb", 0.0858, 0.6455, 0.9094], ["O", 0.1788, 0.677, 0.7596], ["O", 0.4471, 0.7199, 0.2563], ["O", 0.6574, 0.6145, 0.8509], ["O", 0.988, 0.7289, 0.425], ["O", 0.4509, 0.723, 0.5356], ["O", 0.7365, 0.2898, 0.307], ["O", 0.7095, 0.7352, 0.367], ["O", 0.9913, 0.9945, 0.8817], ["O", 0.2681, 0.2509, 0.5898], ["Ta", 0.8179, 0.6667, 0.0806], ["O", 0.0632, 0.2037, 0.4846], ["O", 0.2954, 0.5852, 0.5564], ["O", 0.2084, 0.1308, 0.2946], ["Nb", 0.884, 0.8682, 0.8535], ["O", 0.8279, 0.6198, 0.5487], ["Ta", 0.6673, 0.0892, 0.9392], ["O", 0.3695, 0.2982, 0.1674], ["O", 0.5706, 0.2203, 0.5011], ["O", 0.9089, 0.1332, 0.0606], ["O", 0.4192, 0.638, 0.7451], ["O", 0.5288, 0.9049, 0.1422], ["O", 0.4728, 0.1124, 0.3082], ["O", 0.3726, 0.2331, 0.9016], ["Ta", 0.1339, 0.1732, 0.6444], ["O", 0.3241, 0.8192, 0.0917], ["Ta", 0.0073, 0.1378, 0.9378], ["O", 0.6052, 0.2497, 0.9482], ["Nb", 0.2902, 0.709, 0.653], ["O", 0.5753, 0.9084, 0.3797], ["O", 0.6476, 0.348, 0.7382], ["O", 0.6862, 0.0491, 0.5627], ["Ta", 0.4185, 0.2865, 0.5539], ["Nb", 0.0678, 0.0899, 0.3772], ["O", 0.7717, 0.9754, 0.9157], ["O", 0.8935, 0.6893, 0.2197], ["Ta", 0.1264, 0.7944, 0.3889], ["Nb", 0.859, 0.0485, 0.6003], ["O", 0.323, 0.5231, 0.2197], ["Ta", 0.7628, 0.6038, 0.7033], ["O", 0.7177, 0.0819, 0.3247], ["O", 0.705, 0.1324, 0.7793], ["Nb", 0.8377, 0.6558, 0.3879], ["O", 0.7563, 0.5224, 0.0843], ["O", 0.9379, 0.278, 0.8827], ["Ta", 0.7348, 0.4182, 0.2082], ["O", 0.1407, 0.194, 0.8245], ["O", 0.427, 0.62, 0.0357], ["O", 0.2184, 0.8167, 0.5278], ["O", 0.9875, 0.1083, 0.6863], ["O", 0.0873, 0.4894, 0.8491], ["Ta", 0.982, 0.3908, 0.7861], ["Nb", 0.6706, 0.2195, 0.6476], ["O", 0.8175, 0.2173, 0.5923], ["O", 0.6919, 0.1152, 0.1039], ["O", 0.4269, 0.0288, 0.5271], ["O", 0.8269, 0.7917, 0.9845], ["O", 0.8048, 0.5112, 0.3262], ["O", 0.3871, 0.3218, 0.3914], ["Nb", 0.511, 0.3155, 0.8442], ["O", 0.4821, 0.2208, 0.702], ["Ta", 0.4276, 0.9073, 0.003], ["Nb", 0.3158, 0.6722, 0.1457], ["O", 0.1885, 0.6464, 0.0326], ["Nb", 0.8057, 0.1789, 0.2044], ["Nb", 0.2714, 0.1164, 0.9069], ["Nb", 0.5783, 0.7999, 0.2499], ["O", 0.6214, 0.5783, 0.6204], ["O", 0.1496, 0.1311, 0.0229], ["O", 0.481, 0.4613, 0.8836], ["O", 0.1671, 0.038, 0.534], ["Nb", 0.4755, 0.5788, 0.5436], ["O", 0.6692, 0.7238, 0.1385], ["O", 0.1034, 0.9295, 0.3284], ["Ta", 0.4283, 0.4213, 0.2694], ["O", 0.5714, 0.4187, 0.191], ["O", 0.2686, 0.0766, 0.7236], ["O", 0.4394, 0.4242, 0.613], ["O", 0.3044, 0.9639, 0.9055], ["Nb", 0.5958, 0.0563, 0.4177], ["O", 0.2039, 0.7135, 0.2771], ["O", 0.8272, 0.7313, 0.7605], ["O", 0.3518, 0.8575, 0.698], ["O", 0.4877, 0.7873, 0.9185], ["O", 0.497, 0.5176, 0.3922], ["O", 0.0591, 0.3249, 0.6662], ["O", 0.855, 0.9269, 0.6951], ["O", 0.9501, 0.1373, 0.2792], ["O", 0.857, 0.4816, 0.7409], ["O", 0.5316, 0.0164, 0.9257], ["O", 0.9354, 0.0084, 0.4691], ["O", 0.8232, 0.3167, 0.1185], ["O", 0.0266, 0.7861, 0.8788]]}, "run_times": ["r²SCAN and HSE06 on the channel's crystal in our DFT code (8 atoms): 44 s on 16 vCPUs (Intel Xeon).", "melt and quench of the insulator on the channel with PET-MAD, 10 runs (223 atoms): 529 to 1,405 s each on 16 vCPUs (AMD EPYC, Intel Xeon).", "r²SCAN relaxation of the stack in our DFT code, 10 runs (223 atoms): 254 to 591 s each on 16 vCPUs (AMD EPYC, Intel Xeon).", "melt, quench and vibrations of the glass with PET-MAD, on its energy's gradient, 6 runs (98 atoms): 3,064 to 4,422 s each on 4 vCPUs (AMD EPYC).", "r²SCAN relaxation of the glass in our DFT code, 6 runs (98 atoms): 240 to 503 s each on 16 vCPUs (AMD EPYC, Intel Xeon).", "levels of the glass in our DFT code, once with HSE06 and twice with dielectric-dependent PBE0, 6 runs (98 atoms): 241 to 470 s each on 16 vCPUs (AMD EPYC, Intel Xeon)."]}